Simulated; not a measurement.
{"formula": "Cu2Cr3TiS8", "space_group": "R-3m", "property": "band gap", "method": {"name": "HSE06, without phonons or spin–orbit coupling", "program": "dft", "known_error": "In our tests HSE06 left no gap in two magnets that are measured to have one of about 1 eV or more."}, "notes": ["The calculation keeps the crystal's symmetry, so it could miss a gap that needs orbitals or charges to order, or atoms to pair.", "The remaining notes are on the crystal's structure and ground state.", "Without a U, r²SCAN can turn an insulating sulfide or selenide with moments into a metal, as r²SCAN did GaV₄S₈ in our tests, though most such metals had no gap in HSE06 either.", "r²SCAN can give a metal moments that are too large, or that the real one lacks, and can choose the wrong order."], "values": {"band_gap_eV": 0.0}, "structure": {"cell": {"a": 7.054, "c": 16.823}, "sites": [["Cu", "6c", 0, 0, 0.3755], ["Cr", "9d", 0.5, 0, 0.5], ["Ti", "3a", 0, 0, 0], ["S", "6c", 0, 0, 0.2418], ["S", "18h", 0.159, 0.841, 0.0864]], "relaxed_in": "r²SCAN", "starting_structure": "a calculated one, made by putting other elements into a structure from the Materials Project or the Crystallography Open Database and relaxing it with the learned potential PET-OMat"}, "ground_state": {"method": "r²SCAN", "program": "dft", "energy_above_hull_meV_per_atom": 2, "band_gap_eV": 0.0, "magnetic_order": "ferromagnetic"}, "notes_on_the_results": {"notes": ["Neither spin has a gap at the Fermi level in HSE06."]}, "run_times": {"this_property": ["HSE06 single point with band energies, 2 runs (14 atoms, 4×4×4 k-mesh, bands at 5 k-points, spin-polarised): 3.6 to 3.7 min each on 16 vCPUs (AMD EPYC).", "PBEsol+U single point, 6 runs (14 atoms, 16 k-points, spin-polarised): 8 to 15 s each on 4 vCPUs (AMD EPYC), summing to 60 s.", "PBEsol+U search for the lowest filling of the orbitals (14 atoms, 16 k-points, spin-polarised, light settings): 6 s on 4 vCPUs (AMD EPYC).", "Together these used 2.0 vCPU-hours."]}}